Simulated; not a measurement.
{"formula": "CuZnSnO4", "space_group": "Imma", "property": "lattice thermal conductivity", "of": {"temperature_K": 300}, "method": {"name": "the phonons' Boltzmann equation with three-phonon, four-phonon and isotope scattering but none by spins, and wave-like tunnelling between branches, on forces from r²SCAN", "program": "The DFT code, phono3py 4.13 and FourPhonon 1.3, with our own scripts for the force constants", "known_error": "In our test of r²SCAN near 300 K on 44 crystals that are bonded in three dimensions, it lay typically 13% above single crystals' measured values and 50% above polycrystals', and one in ten was off by a factor of 2. None of those was a metal or a magnet, or held hydrogen."}, "notes": ["The conductivity is a mean over directions, for the perfect lattice as it is at 0 K, whether or not that survives to this temperature.", "The force constants were fitted to the forces in 50 randomly displaced supercells, with Born charges found by perturbation theory with PBEsol+U, on the crystal as relaxed in that, with a U of 7 eV on Cu.", "The strongest bonds set the cubic forces' share, which says little of a loosely held atom.", "The carriers' medians are weighted by the heat that each mode carries, and that of the free path needn't be the product of the other two. These medians follow whichever modes still carry the heat, so more scattering can raise them.", "Branches are counted from the lowest at each wavevector.", "The phonons' mesh has 630 wavevectors, and a listed mode's share of the heat is that of all its equivalent wavevectors together. The modes nearest Γ also stand for the longer waves that the mesh misses, so their shares, and those of the lowest frequencies, depend on the mesh.", "Tunnelling between branches is in the conductivity, and is left out of the shares of the heat and of the medians.", "The crystal is taken as perfectly ordered, and any mixing of its elements on one kind of site, as in a solid solution, would usually lower the conductivity, and greatly if their masses differ widely.", "The heat capacity and the diffusivity too are the vibrations' alone.", "Wavevectors q are in the reciprocal axes of the conventional cell.", "The values leave out spin–orbit coupling.", "The remaining notes are on the crystal's structure and ground state.", "r²SCAN can choose the wrong magnetic order, or give one to a crystal that really has none."], "caution": "The crystal's structure or ground state is in some doubt; see the notes after the results.", "structure": {"cell": {"a": 5.798, "b": 6.123, "c": 9.111}, "sites": [["Cu", "4c", 0.25, 0.25, 0.25], ["Zn", "4e", 0, 0.25, 0.653], ["Sn", "4a", 0, 0, 0], ["O", "8h", 0, 0.0292, 0.2283], ["O", "8i", 0.2371, 0.25, 0.9851]], "relaxed_in": "r²SCAN", "starting_structure": "a calculated one from the Alexandria database"}, "values": {"conductivity_W_per_m_K": 19, "conductivity_by_axis_W_per_m_K": {"a": 19, "b": 22, "c": 15}, "isotopically_pure_conductivity_W_per_m_K": 19, "conductivity_in_100_nm_grains_W_per_m_K": 8.8, "conductivity_by_axis_within_one_100_nm_grain_W_per_m_K": {"a": 8.5, "b": 12, "c": 6.2}, "frequency_below_which_heat_is_carried_in_100_nm_grains_cm-1": {"50%": 86, "90%": 249}, "percent_of_heat_by_the_lowest_three_branches_in_100_nm_grains": 64, "lattice_thermal_diffusivity_mm2_per_s": 6.7, "isochoric_heat_capacity_MJ_per_m3_K": 2.8, "heat_carriers": {"median_free_path_nm": 130, "median_speed_km_per_s": 3.0, "median_lifetime_ps": 34, "percent_of_heat_capacity_that_carries_half_the_heat": 0.72}, "frequency_below_which_heat_is_carried_cm-1": {"50%": 61, "90%": 143}, "percent_of_heat_by_frequency_cm-1": {"0 to 25": 7, "25 to 50": 30, "50 to 75": 28, "75 to 100": 16, "100 to 125": 7, "125 to 150": 3, "150 to 175": 2, "175 to 200": 1, "200 to 225": 1, "225 to 250": 1, "over 250": 4}, "percent_of_heat_by_branch": {"1": 26, "2": 35, "3": 21, "4": 4, "5": 2, "6": 2, "7 to 42": 11}, "modes_that_carry_the_most_heat": [{"branch": 3, "at": "q = (1/9, 0, 0)", "equivalent_wavevectors": 2, "frequency_cm-1": 39, "speed_km_per_s": 6.0, "lifetime_ps": 160, "percent_of_heat": 4.0}, {"branch": 2, "at": "q = (1/9, 1/7, 1/5)", "equivalent_wavevectors": 8, "frequency_cm-1": 45, "speed_km_per_s": 3.6, "lifetime_ps": 100, "percent_of_heat": 3.3}, {"branch": 2, "at": "q = (1/9, 1/7, 0)", "equivalent_wavevectors": 4, "frequency_cm-1": 37, "speed_km_per_s": 3.8, "lifetime_ps": 140, "percent_of_heat": 2.9}, {"branch": 3, "at": "q = (1/9, 0, 1/5)", "equivalent_wavevectors": 4, "frequency_cm-1": 57, "speed_km_per_s": 5.7, "lifetime_ps": 55, "percent_of_heat": 2.5}, {"branch": 2, "at": "q = (1/9, 0, 0)", "equivalent_wavevectors": 2, "frequency_cm-1": 20, "speed_km_per_s": 3.1, "lifetime_ps": 350, "percent_of_heat": 2.4}, {"branch": 1, "at": "q = (0, 0, 1/5)", "equivalent_wavevectors": 2, "frequency_cm-1": 22, "speed_km_per_s": 3.0, "lifetime_ps": 290, "percent_of_heat": 2.2}, {"branch": 3, "at": "q = (0, 1/7, 0)", "equivalent_wavevectors": 2, "frequency_cm-1": 55, "speed_km_per_s": 6.7, "lifetime_ps": 52, "percent_of_heat": 2.1}, {"branch": 1, "at": "q = (1/9, 1/7, 0)", "equivalent_wavevectors": 4, "frequency_cm-1": 34, "speed_km_per_s": 3.2, "lifetime_ps": 130, "percent_of_heat": 2.0}], "heat_capacity_weighted_anharmonic_linewidth_percent_of_frequency": 1.3, "cubic_forces_at_classical_thermal_displacements_percent_of_harmonic": 17, "four_phonon_percent_of_heat_carrying_phonons_scattering": 5, "tunnelling_percent_of_conductivity": 2}, "ground_state": {"method": "r²SCAN", "program": "dft", "energy_above_hull_meV_per_atom": 40, "magnetic_order": "antiferromagnetic"}, "notes_on_the_results": {"notes": ["The forces are those of the antiferromagnetic state that was calculated, at 0 K. Its spins then have less symmetry than the crystal, so the fit averages the force constants over their domains, and misses the harmonic forces by 0.9%. Heat that the spins carry is left out, and so is their scattering of phonons. That scattering would lower the lattice's part, above all where the spins are disordered. In our test at 300 K, MnF₂, MnO and MnTe, and NiO and Fe₂O₃ with a U, came out at 0.7 to 1.4 times their measured conductivities, but Cr₂O₃ at 3.4 times.", "The conductivity would be 6% higher without four-phonon scattering, and unchanged in the relaxation-time approximation.", "Our own correction for the longest sound waves, which phono3py's mesh samples poorly, gives 15% of the conductivity.", "The grains' walls are taken to scatter every phonon. The conductivity in grains includes 0.33 W/(m K) of tunnelling, which was calculated again with the walls' scattering added to the modes' widths. The values by axis within one grain include tunnelling.", "By the fitted force constants, the lowest optical mode at Γ is 89 cm⁻¹, with 74% of its kinetic energy on Cu and 13% on Sn; and the lowest mode of the waves that double the cell, at q = (1/2, 0, 1/2), is 65 cm⁻¹, with 48% of its kinetic energy on Sn, 20% on Zn, 17% on Cu and 15% on O. A mode can be low because its atoms are heavy, so these shares needn't show which atom is held most loosely.", "A separate calculation of its harmonic spectrum, by frozen waves, found no imaginary mode at its own wavevectors.", "The remaining notes are on the crystal's structure and ground state.", "Without a U, the gap in r²SCAN of a compound with moments on an open d shell can be several times too narrow."]}, "run_times": {"this_property": ["Drawing of randomly displaced supercells: 3 s on 4 vCPUs (Intel Xeon).", "r²SCAN single point, 54 runs (spin-polarised): from 25 s (112 atoms, 4 k-points) to 2.9 min (140 atoms, 12 k-points) on 16 vCPUs (AMD EPYC), summing to 53 min.", "PBEsol+U single point, 2 runs (28 atoms, 30 k-points, spin-polarised): 22 to 31 s each on 4 vCPUs.", "PBEsol+U single point (28 atoms, 147 k-points, spin-polarised): 42 s on 16 vCPUs (AMD EPYC).", "PBEsol+U search for the lowest filling of the orbitals (28 atoms, 8 k-points, spin-polarised, light settings): 26 s on 4 vCPUs (AMD EPYC).", "PBEsol+U relaxation (28 atoms, 30 k-points, spin-polarised, 6 steps): 20 s on 16 vCPUs (AMD EPYC).", "PBEsol+U single point with band energies, 2 runs (28 atoms, 147 k-points, spin-polarised): 41 s (bands at 10 k-points) and 64 s (bands at 77 k-points) on 16 vCPUs (AMD EPYC).", "PBEsol+U DFPT permittivity and Born charges with their ground state (28 atoms, 63 k-points, further k-points of its own for the field's response, spin-polarised): 2.9 min on 16 vCPUs (AMD EPYC).", "phono3py and FourPhonon, phonon Boltzmann transport with three-phonon scattering and randomly sampled four-phonon processes, after a fit of force constants to given forces (14 atoms, 630 three-phonon q-points): 3.9 min on 16 vCPUs (Intel Xeon).", "Together these used 17 vCPU-hours."]}}